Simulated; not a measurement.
{"material": "amorphous Ta₀.₈Sn₀.₂O₂.₄ on monolayer WSe₂", "family": "amorphous insulators on monolayer channels", "design": {"channel": "WSe2", "host": "Ta", "guest": "Sn", "share": 0.2, "nitrogen": 0}, "what": "one periodic stack of amorphous Ta₀.₈Sn₀.₂O₂.₄ and monolayer WSe₂, with two interfaces", "formula": "Sn7Ta28W12H8O88Se24", "method": "A stack is periodic, with one perfect trigonal prismatic sheet of 12 formula units between the two faces of a film of the insulator. The film was melted and quenched alone by the learned potential PET-MAD, with every mass set to 25 u, and four hydrogens on each face, which extra anions balance (two H₂O in an oxide). Restraints kept it within 21 Å, the anions apart, and each hydrogen on an anion near its face. That potential, with D3's dispersion, laid the sheet on the film and set the stack's height. Then r²SCAN+rVV10 relaxed its atoms for up to about eight steps at Γ, and r²SCAN at one other k-point lined up the sheet and the film's middle by the potentials at their atoms. The insulator's edges are medians over 6 cells of the glass alone, which PET-MAD quenched and r²SCAN relaxed. They are from PBE0 with 1/ε∞ of exact exchange, in one snapshot of PET-MAD's zero-point and 300 K vibrations. The sheet is cut from the 2H crystal, as r²SCAN+rVV10 relaxes that. Its edges are the free sheet's in HSE06, each moved as spin–orbit coupling moves r²SCAN's. The code is our DFT code, but for the crystal, the spin–orbit shifts and the glass's ε∞, which are VASP's.", "check_against_measurements": {"summary": "This method failed its check, against 20 barriers for holes by photoemission on MoS₂ and WS₂ of one or more layers. A change of insulator was 1.31 eV off (root mean square), where 0.5 was allowed and predicting no change gives 1.28. The values were 1.0 eV off, and the worst, one each of TiO₂ and ZnO, 2.5 eV. Three changes of channel on silica were 0.95 eV off, against 0.57. Six conduction edges by internal photoemission were from 0.4 eV too low to 1.4 eV too high. These figures are from before hydrogen was tethered to the anions in the melt. The channel's gap, which the barrier for electrons subtracts, is unchecked, as are the density, the permittivity and the bonds.", "properties": {}}, "caveats": ["The barriers rest on the dipoles of the film's faces, which the potential and the assumed amount of hydrogen set, and the standard errors leave that out. The potential feels no long-range field, and nothing keeps a film unpolarised. So a stack's barriers are for the film's middle, between faces whose own can differ by 2 eV. An insulator that is grown on a sheet may meet it quite differently, and its screening of the sheet's gap isn't included.", "A stack has a gap if r²SCAN gives it over 0.3 eV at its one k-point. The others are averaged in, and the mean is unsound if they are the majority.", "By our own rule, a cell is partly crystallised if its cations' strongest Bragg peak is over half a perfect crystal's. Glassy ones have 0.15 to 0.4 of it, and some lie between.", "The hybrid's gaps of these glasses can miss those of real films by about 2 eV either way. Silica's is 9.9 eV against a measured 8.9 (Afanas'ev and Stesmans, 2000).", "The quick quench leaves defects in some films, such as molecules of water, or silicon with under four anions."], "this_stack": {"electron_barrier_ev": -0.207, "hole_barrier_ev": 3.967, "r2scan_gap_at_one_k_point_ev": 1.355}, "mean_of_all_stacks": {"electron_barrier_ev": 0.454, "hole_barrier_ev": 3.307, "percent_with_a_gap": 93.75}, "partly_crystallised": false, "strongest_bragg_peak_of_the_cations": 0.239, "closest_pair_across_without_hydrogen": {"atoms": "Se–O", "angstrom": 3.11}, "hydrogens_on_no_anion": 0, "oxygens_with_two_or_more_hydrogens": 1, "quench_ps": 14.7, "structure_from_learned_potential": {"lattice_angstrom": [[11.424, 0.0, 0.0], [-5.712, 9.894, 0.0], [0.0, 0.0, 26.537]], "sites_fractional": [["W", 0.193, 0.6818, 0.0574], ["Se", 0.8618, 0.3502, 0.994], ["Se", 0.8609, 0.3486, 0.1196], ["W", 0.3606, 0.0168, 0.0573], ["Se", 0.0276, 0.6821, 0.9943], ["Se", 0.0275, 0.6829, 0.1201], ["W", 0.1941, 0.1825, 0.0571], ["Se", 0.8611, 0.8477, 0.9936], ["Se", 0.8611, 0.8505, 0.1192], ["W", 0.3614, 0.516, 0.0574], ["Se", 0.0296, 0.1843, 0.9936], ["Se", 0.0269, 0.1821, 0.1194], ["W", 0.5291, 0.8497, 0.0565], ["Se", 0.1951, 0.5165, 0.9948], ["Se", 0.1942, 0.5156, 0.1199], ["W", 0.5278, 0.3489, 0.0576], ["Se", 0.1943, 0.0161, 0.9944], ["Se", 0.1936, 0.0157, 0.1199], ["W", 0.6946, 0.6824, 0.0571], ["Se", 0.3617, 0.3493, 0.995], ["Se", 0.3604, 0.3487, 0.1201], ["W", 0.8626, 0.0165, 0.0555], ["Se", 0.5277, 0.6819, 0.9945], ["Se", 0.5283, 0.6841, 0.1197], ["W", 0.6952, 0.1834, 0.0563], ["Se", 0.3599, 0.8499, 0.9957], ["Se", 0.3623, 0.8495, 0.119], ["W", 0.8612, 0.516, 0.0573], ["Se", 0.527, 0.1827, 0.9943], ["Se", 0.5284, 0.1816, 0.1196], ["W", 0.0274, 0.8488, 0.0569], ["Se", 0.6939, 0.5151, 0.9946], ["Se", 0.6944, 0.5158, 0.1202], ["W", 0.0277, 0.3494, 0.0569], ["Se", 0.6942, 0.016, 0.9931], ["Se", 0.6975, 0.0172, 0.1175], ["O", 0.5667, 0.6355, 0.4896], ["O", 0.4655, 0.8139, 0.617], ["O", 0.5899, 0.6003, 0.7405], ["O", 0.5385, 0.0727, 0.7753], ["O", 0.5471, 0.2411, 0.3887], ["O", 0.6422, 0.6273, 0.5916], ["O", 0.5268, 0.0617, 0.653], ["O", 0.6372, 0.5295, 0.4117], ["Sn", 0.8501, 0.9663, 0.6438], ["Ta", 0.5975, 0.984, 0.6026], ["Ta", 0.0385, 0.275, 0.7267], ["O", 0.894, 0.7149, 0.5626], ["O", 0.356, 0.508, 0.8921], ["O", 0.7265, 0.7886, 0.6781], ["O", 0.6782, 0.7971, 0.3869], ["Ta", 0.6944, 0.3332, 0.5527], ["O", 0.355, 0.7177, 0.3246], ["O", 0.0499, 0.7031, 0.6407], ["O", 0.8698, 0.472, 0.5852], ["O", 0.3316, 0.5554, 0.564], ["Ta", 0.96, 0.3637, 0.5928], ["Ta", 0.9716, 0.9747, 0.4573], ["O", 0.4442, 0.5838, 0.6664], ["O", 0.4105, 0.6896, 0.4282], ["Ta", 0.6264, 0.6002, 0.661], ["Ta", 0.3571, 0.0238, 0.7808], ["O", 0.0265, 0.5862, 0.5052], ["O", 0.9148, 0.6324, 0.3672], ["O", 0.9549, 0.0692, 0.7056], ["O", 0.1458, 0.531, 0.4395], ["O", 0.9946, 0.8478, 0.7168], ["Ta", 0.2039, 0.5411, 0.515], ["O", 0.0467, 0.3543, 0.5357], ["O", 0.7071, 0.4912, 0.5125], ["Ta", 0.6293, 0.371, 0.4375], ["O", 0.6748, 0.2456, 0.2276], ["Ta", 0.3419, 0.9318, 0.5095], ["O", 0.1226, 0.6317, 0.3641], ["O", 0.4567, 0.3325, 0.4693], ["O", 0.61, 0.9121, 0.7386], ["O", 0.3796, 0.9636, 0.4424], ["O", 0.5748, 0.747, 0.8334], ["O", 0.9927, 0.9371, 0.388], ["Ta", 0.248, 0.7782, 0.289], ["O", 0.3799, 0.6218, 0.7719], ["O", 0.9268, 0.1435, 0.3577], ["O", 0.9458, 0.0239, 0.8592], ["Ta", 0.2776, 0.5836, 0.3772], ["O", 0.0838, 0.7765, 0.4396], ["O", 0.7727, 0.5693, 0.6781], ["Ta", 0.6684, 0.0945, 0.2616], ["O", 0.0244, 0.9894, 0.6201], ["O", 0.4945, 0.392, 0.6788], ["O", 0.3707, 0.3676, 0.7948], ["O", 0.1545, 0.4141, 0.3471], ["O", 0.112, 0.6021, 0.2645], ["Sn", 0.0821, 0.8392, 0.3683], ["O", 0.5366, 0.0787, 0.3071], ["O", 0.0086, 0.613, 0.7508], ["O", 0.1767, 0.8632, 0.5604], ["O", 0.2271, 0.2325, 0.5591], ["O", 0.1489, 0.1502, 0.4474], ["O", 0.6435, 0.2634, 0.7031], ["O", 0.0698, 0.7818, 0.2956], ["O", 0.2107, 0.2428, 0.886], ["Ta", 0.1741, 0.049, 0.5768], ["O", 0.5073, 0.0057, 0.5443], ["Ta", 0.6323, 0.777, 0.7664], ["O", 0.7379, 0.0591, 0.6594], ["O", 0.3633, 0.1248, 0.7241], ["O", 0.8357, 0.7852, 0.4754], ["O", 0.1615, 0.0104, 0.7977], ["Ta", 0.3819, 0.649, 0.8506], ["Ta", 0.5472, 0.6372, 0.4166], ["O", 0.4284, 0.8033, 0.8919], ["Ta", 0.4767, 0.2144, 0.666], ["O", 0.6277, 0.0309, 0.4025], ["O", 0.5771, 0.961, 0.2136], ["O", 0.2199, 0.632, 0.6874], ["Ta", 0.0014, 0.2774, 0.31], ["O", 0.0358, 0.988, 0.523], ["O", 0.8278, 0.4414, 0.4332], ["Ta", 0.722, 0.6606, 0.5237], ["O", 0.7725, 0.2238, 0.5765], ["Sn", 0.9947, 0.984, 0.7648], ["O", 0.8387, 0.2052, 0.7438], ["Sn", 0.3852, 0.4625, 0.7308], ["O", 0.8654, 0.1897, 0.259], ["Sn", 0.3167, 0.6273, 0.6297], ["Sn", 0.1954, 0.6346, 0.7609], ["O", 0.6313, 0.2479, 0.4918], ["Ta", 0.2808, 0.272, 0.4905], ["Ta", 0.2521, 0.2045, 0.8257], ["Ta", 0.7507, 0.9883, 0.378], ["O", 0.3041, 0.0789, 0.5168], ["O", 0.9944, 0.3103, 0.6534], ["O", 0.5618, 0.2941, 0.5976], ["O", 0.9133, 0.3896, 0.3216], ["O", 0.0904, 0.4282, 0.7624], ["O", 0.8195, 0.5301, 0.2583], ["O", 0.2776, 0.8391, 0.7706], ["O", 0.2872, 0.7401, 0.5135], ["O", 0.8105, 0.8519, 0.7845], ["O", 0.3315, 0.8622, 0.2333], ["O", 0.1231, 0.561, 0.5885], ["O", 0.7002, 0.9781, 0.3111], ["O", 0.2822, 0.9233, 0.3452], ["O", 0.412, 0.5232, 0.3698], ["O", 0.3151, 0.1043, 0.6261], ["O", 0.8475, 0.028, 0.4472], ["O", 0.2125, 0.6247, 0.8367], ["Sn", 0.4699, 0.0441, 0.3769], ["Ta", 0.6653, 0.1107, 0.7193], ["Ta", 0.9538, 0.6787, 0.6991], ["O", 0.272, 0.4295, 0.4819], ["O", 0.2131, 0.3375, 0.6979], ["Ta", 0.0327, 0.6809, 0.5684], ["O", 0.1269, 0.2623, 0.2661], ["O", 0.7337, 0.9395, 0.5822], ["O", 0.0906, 0.1883, 0.7832], ["O", 0.3782, 0.1385, 0.8376], ["Ta", 0.0084, 0.5867, 0.4294], ["Ta", 0.9586, 0.5655, 0.3061], ["H", 0.4744, 0.9131, 0.2177], ["H", 0.2212, 0.3134, 0.2748], ["H", 0.8116, 0.5927, 0.2364], ["H", 0.7197, 0.3402, 0.2366], ["H", 0.3578, 0.8215, 0.9012], ["H", 0.8788, 0.9568, 0.8808], ["H", 0.2958, 0.4072, 0.8922], ["H", 0.0073, 0.0998, 0.8804]]}, "structure_after_r2scan": {"lattice_angstrom": [[11.424, 0.0, 0.0], [-5.712, 9.894, 0.0], [0.0, 0.0, 26.537]], "sites_fractional": [["W", 0.2463, 0.7664, 0.0601], ["Se", 0.9135, 0.4332, 0.9974], ["Se", 0.9124, 0.4322, 0.1234], ["W", 0.4132, 0.1015, 0.0597], ["Se", 0.0799, 0.7661, 0.9971], ["Se", 0.0807, 0.7668, 0.1234], ["W", 0.2459, 0.2659, 0.0602], ["Se", 0.9138, 0.9333, 0.9971], ["Se", 0.9136, 0.9337, 0.1227], ["W", 0.4137, 0.5998, 0.06], ["Se", 0.0805, 0.2675, 0.997], ["Se", 0.0796, 0.2658, 0.1234], ["W", 0.5807, 0.933, 0.0594], ["Se", 0.2452, 0.5982, 0.9978], ["Se", 0.2473, 0.6003, 0.1233], ["W", 0.5804, 0.4329, 0.0602], ["Se", 0.2463, 0.1001, 0.9968], ["Se", 0.2465, 0.0997, 0.1232], ["W", 0.7466, 0.7664, 0.06], ["Se", 0.4138, 0.4323, 0.9976], ["Se", 0.4131, 0.4329, 0.1231], ["W", 0.914, 0.1009, 0.0597], ["Se", 0.5804, 0.7657, 0.9967], ["Se", 0.5801, 0.7665, 0.1226], ["W", 0.7461, 0.2664, 0.0599], ["Se", 0.4132, 0.9346, 0.9974], ["Se", 0.4143, 0.9348, 0.1217], ["W", 0.914, 0.6, 0.0603], ["Se", 0.5801, 0.2673, 0.9968], ["Se", 0.5797, 0.2664, 0.123], ["W", 0.0806, 0.933, 0.06], ["Se", 0.7472, 0.5997, 0.9973], ["Se", 0.7471, 0.6001, 0.1232], ["W", 0.0795, 0.4325, 0.0606], ["Se", 0.747, 0.1003, 0.9966], ["Se", 0.747, 0.0999, 0.1223], ["O", 0.5547, 0.6093, 0.4925], ["O", 0.4504, 0.7911, 0.6145], ["O", 0.5717, 0.5756, 0.7383], ["O", 0.5258, 0.0504, 0.7736], ["O", 0.5269, 0.2204, 0.3868], ["O", 0.6436, 0.6079, 0.5915], ["O", 0.5134, 0.038, 0.6514], ["O", 0.6206, 0.5105, 0.412], ["Sn", 0.8318, 0.9425, 0.6442], ["Ta", 0.5832, 0.9616, 0.6001], ["Ta", 0.0237, 0.2478, 0.7251], ["O", 0.8959, 0.6881, 0.5548], ["O", 0.3294, 0.4771, 0.8879], ["O", 0.7091, 0.7632, 0.6762], ["O", 0.66, 0.7869, 0.3945], ["Ta", 0.682, 0.3096, 0.5501], ["O", 0.3506, 0.7198, 0.3296], ["O", 0.0414, 0.6832, 0.6356], ["O", 0.8567, 0.444, 0.5832], ["O", 0.32, 0.54, 0.5566], ["Ta", 0.9425, 0.3339, 0.5909], ["Ta", 0.9572, 0.9519, 0.4572], ["O", 0.4279, 0.5527, 0.6614], ["O", 0.3852, 0.6556, 0.4362], ["Ta", 0.6149, 0.5752, 0.6605], ["Ta", 0.3428, 0.9993, 0.7784], ["O", 0.0005, 0.5464, 0.5019], ["O", 0.9009, 0.6153, 0.3639], ["O", 0.9341, 0.0397, 0.7068], ["O", 0.1287, 0.5112, 0.4372], ["O", 0.9741, 0.8212, 0.7157], ["Ta", 0.1786, 0.507, 0.5111], ["O", 0.0302, 0.3254, 0.5331], ["O", 0.6949, 0.4671, 0.51], ["Ta", 0.6144, 0.3506, 0.4357], ["O", 0.6628, 0.2203, 0.2356], ["Ta", 0.3232, 0.9154, 0.5099], ["O", 0.112, 0.6208, 0.3642], ["O", 0.4428, 0.3133, 0.4686], ["O", 0.5905, 0.8861, 0.7348], ["O", 0.3606, 0.936, 0.4425], ["O", 0.549, 0.733, 0.8324], ["O", 0.9683, 0.9144, 0.3862], ["Ta", 0.2435, 0.7727, 0.2888], ["O", 0.3669, 0.5991, 0.768], ["O", 0.9119, 0.1421, 0.3664], ["O", 0.9341, 0.977, 0.854], ["Ta", 0.2675, 0.5731, 0.3771], ["O", 0.061, 0.7557, 0.439], ["O", 0.7614, 0.5455, 0.6775], ["Ta", 0.6591, 0.0679, 0.2649], ["O", 0.0078, 0.9727, 0.6202], ["O", 0.4818, 0.3677, 0.6778], ["O", 0.3543, 0.3419, 0.7915], ["O", 0.1498, 0.4083, 0.3456], ["O", 0.1123, 0.5936, 0.2652], ["Sn", 0.0611, 0.8193, 0.3664], ["O", 0.5153, 0.0364, 0.3083], ["O", 0.9999, 0.5902, 0.745], ["O", 0.1647, 0.858, 0.5619], ["O", 0.2133, 0.216, 0.5584], ["O", 0.1396, 0.1206, 0.4441], ["O", 0.6322, 0.2417, 0.7008], ["O", 0.061, 0.7685, 0.2939], ["O", 0.1885, 0.2078, 0.8827], ["Ta", 0.1586, 0.0337, 0.5778], ["O", 0.4901, 0.9831, 0.5427], ["Ta", 0.6044, 0.7493, 0.7652], ["O", 0.7233, 0.0372, 0.6572], ["O", 0.3534, 0.104, 0.7223], ["O", 0.8208, 0.7642, 0.4738], ["O", 0.1474, 0.9852, 0.793], ["Ta", 0.3601, 0.6284, 0.8529], ["Ta", 0.5332, 0.6199, 0.4196], ["O", 0.3929, 0.7655, 0.8997], ["Ta", 0.4653, 0.1934, 0.6643], ["O", 0.6143, 0.0218, 0.4061], ["O", 0.5781, 0.9355, 0.2162], ["O", 0.2099, 0.6063, 0.6826], ["Ta", 0.9914, 0.2587, 0.3134], ["O", 0.0232, 0.9695, 0.5226], ["O", 0.8096, 0.4196, 0.4274], ["Ta", 0.7147, 0.638, 0.5232], ["O", 0.7551, 0.1948, 0.5735], ["Sn", 0.9721, 0.9535, 0.7664], ["O", 0.8235, 0.1809, 0.7421], ["Sn", 0.3681, 0.4381, 0.7283], ["O", 0.8571, 0.1673, 0.2637], ["Sn", 0.3063, 0.6017, 0.6245], ["Sn", 0.1859, 0.6116, 0.756], ["O", 0.6162, 0.2253, 0.4888], ["Ta", 0.2651, 0.2427, 0.4888], ["Ta", 0.2375, 0.1784, 0.8228], ["Ta", 0.7388, 0.9793, 0.384], ["O", 0.2916, 0.0659, 0.5154], ["O", 0.9766, 0.28, 0.6519], ["O", 0.551, 0.2724, 0.5958], ["O", 0.91, 0.3796, 0.321], ["O", 0.078, 0.4042, 0.7587], ["O", 0.8157, 0.5118, 0.2531], ["O", 0.2658, 0.8156, 0.7655], ["O", 0.2402, 0.7166, 0.5198], ["O", 0.7838, 0.8205, 0.7819], ["O", 0.3276, 0.8473, 0.2328], ["O", 0.1068, 0.5283, 0.5864], ["O", 0.6958, 0.9603, 0.3165], ["O", 0.2631, 0.9141, 0.3463], ["O", 0.4091, 0.5237, 0.3675], ["O", 0.302, 0.0846, 0.6251], ["O", 0.8384, 0.0128, 0.4522], ["O", 0.1963, 0.6029, 0.8317], ["Sn", 0.4516, 0.0232, 0.3777], ["Ta", 0.6504, 0.0877, 0.7177], ["Ta", 0.9446, 0.6579, 0.6944], ["O", 0.2452, 0.3945, 0.4781], ["O", 0.1976, 0.3086, 0.6955], ["Ta", 0.0414, 0.6649, 0.5631], ["O", 0.1139, 0.2195, 0.2786], ["O", 0.7182, 0.9138, 0.5815], ["O", 0.0727, 0.1608, 0.7819], ["O", 0.3616, 0.1102, 0.8355], ["Ta", 0.9908, 0.5669, 0.4264], ["Ta", 0.9519, 0.5522, 0.302], ["H", 0.4761, 0.8906, 0.2177], ["H", 0.21, 0.2703, 0.284], ["H", 0.8046, 0.5611, 0.2258], ["H", 0.7128, 0.3176, 0.2387], ["H", 0.3274, 0.7843, 0.9148], ["H", 0.8633, 0.9071, 0.8739], ["H", 0.2679, 0.3778, 0.8913], ["H", 0.9962, 0.0491, 0.8764]]}, "definitions": "The barrier for holes is the channel's valence edge less the insulator's, and that for electrons is the insulator's conduction edge less the channel's. By our own rule, the glass's valence edge passes over one filled level for every 20 anions, which in oxides usually puts it 0.2 to 0.7 eV under the highest, and with nitrogen can put it further. Its conduction edge passes over up to as many empty levels that are spread over fewer than ten atoms.", "run_times": ["r²SCAN and HSE06 on the channel in our DFT code, 2 runs (3 to 12 atoms): 24 to 45 s each on 16 vCPUs (AMD EPYC, Intel Xeon).", "melt, quench and vibrations of the glass with PET-MAD, 6 runs (102 atoms): 1,442 to 3,278 s each on 4 vCPUs (AMD EPYC, Intel Xeon).", "r²SCAN relaxation of the glass in our DFT code, 6 runs (102 atoms): 139 to 567 s each on 16 vCPUs (AMD EPYC).", "levels of the glass in our DFT code, once with HSE06 and twice with dielectric-dependent PBE0, 6 runs (102 atoms): 255 to 603 s each on 16 vCPUs (AMD EPYC).", "melt and quench of the film with PET-MAD, 16 runs (131 atoms): 1,231 to 3,398 s each on 4 vCPUs (AMD EPYC, Intel Xeon).", "relaxation of the sheet on the film with PET-MAD and D3, 16 runs (167 atoms): 422 to 732 s each on 4 vCPUs (AMD EPYC).", "r²SCAN+rVV10 relaxation of the stack in our DFT code, 16 runs (167 atoms): 86 to 180 s each on 16 vCPUs (AMD EPYC, Intel Xeon)."]}